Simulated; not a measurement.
{"formula": "Ca(PF6)2", "space_group": "P-4m2", "property": "refractive index and optical absorption", "method": {"name": "r²SCAN+rVV10 by independent particles, moved to HSE06's gap, without excitons, local fields, phonons or spin–orbit coupling", "program": "dft", "known_error": "In our tests on 54 crystals with direct gaps over 1.2 eV, it missed the refractive index measured below the gap by 3% on average, while Abbe numbers were about a quarter too high, and absorption near the edge was often only half the measured."}, "notes": ["Local fields would lower the index and the absorption most for light polarised perpendicular to its layers. In our tests on four layered semiconductors, that index less the one within the layers was 0.2 to 0.6 too high, so a large birefringence may be half the real one, and a small one many times too small or of the wrong sign.", "The onsets rest on HSE06's gap, which is too narrow in such halides, and leave out excitons, which lower a real edge and so take back part of that error. In our tests on five, that gap lay from 1.5 eV under the measured edge of absorption to 0.3 above it.", "The remaining notes are on the crystal's structure and ground state.", "The gap of a halide in r²SCAN+rVV10 is typically 25 to 35% too narrow, by our tests."], "structure": {"cell": {"a": 5.118, "c": 7.269}, "sites": [["Ca", "1a", 0, 0, 0], ["P", "2g", 0, 0.5, 0.2537], ["F", "2g", 0, 0.5, 0.0209], ["F", "2g", 0, 0.5, 0.4673], ["F", "8l", 0.2203, 0.2743, 0.2398]], "relaxed_in": "r²SCAN+rVV10", "starting_structure": "a calculated one, made by putting other elements into a structure from the Materials Project or the Crystallography Open Database and relaxing it with the learned potential PET-OMat"}, "values": {"refractive_index_at_long_wavelengths": 1.37, "electronic_permittivity": 1.89, "refractive_index_at_589_nm": 1.38, "birefringence_at_long_wavelengths": 0.002, "birefringence_at_589_nm": 0.002, "abbe_number": 140, "onset_of_direct_absorption_at_1_per_μm_eV": 10.94, "onset_above_band_gap_eV": 0.6, "onset_of_direct_absorption_at_10_per_μm_eV": 11.32, "direct_absorption_at_589_nm_per_μm": 0, "efficiency_of_an_ideal_solar_cell_0.5_μm_thick_by_direct_absorption_percent": 0.0}, "ground_state": {"method": "r²SCAN+rVV10", "program": "dft", "energy_above_hull_meV_per_atom": 21, "magnetic_order": "none"}, "notes_on_the_results": {"notes": ["Every transition is moved up by 1.58 eV, which makes the least direct gap 10.36 eV, as in HSE06. The band gap in HSE06 is 10.34 eV, and without phonons nothing is absorbed between the two.", "The transition across r²SCAN+rVV10's least direct gap, at Γ, is forbidden or nearly so: its Kane energy 2|p|²/m is under 0.01 eV. The first transition at that point whose mean Kane energy is 1 eV or more lies 0.93 eV higher.", "Direct absorption that is under 1 per μm, but can still matter in a thick piece, begins at the least direct gap of 10.36 eV.", "Some polarisation reaches 1 per μm at 10.93 eV, and at 11.18 eV all of them do, a spread of 0.25 eV. By axis, it is first reached at 10.93 eV across c and 11.18 eV along c.", "Up to 17 eV, the mean ε₂, smoothed, has peaks of 1.5 at 12.6 eV and 0.68 at 15.1 eV."]}, "run_times": {"this_property": ["HSE06 single point (15 atoms, 32 k-points): 20 s on 16 vCPUs (AMD EPYC).", "r²SCAN+rVV10 single point with independent-particle optics, 2 runs (15 atoms, 96 k-points): 21 s (1 k-point for the optics, 43 empty bands) and 3.7 min (60 empty bands) on 4 vCPUs (AMD EPYC).", "Together these used 22 vCPU-minutes."]}}